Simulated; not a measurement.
{"formula": "Ba2OsO6", "space_group": "Fm-3m", "property": "band gap", "method": {"name": "HSE06, without phonons or spin–orbit coupling, but for the values that name the coupling", "program": "dft", "known_error": "In our tests on 13 compounds of Ru, Rh or Os without moments, to which it gave under 2.3 eV, HSE06's gap was always wider than the measured one, by 0.35 eV on average."}, "notes": ["The change that spin–orbit coupling makes to the gap is from HSE06 made self-consistent with it."], "structure": {"cell": {"a": 8.21}, "sites": [["Ba", "8c", 0.25, 0.25, 0.25], ["Os", "4a", 0, 0, 0], ["O", "24e", 0.225, 0, 0]], "relaxed_in": "r²SCAN", "starting_structure": "a calculated one, made by putting other elements into a structure from the Materials Project or the Crystallography Open Database and relaxing it with the learned potential PET-OMat"}, "values": {"band_gap_eV": 2.24, "gap_type": "indirect", "valence_top_at": "Γ", "conduction_bottom_at": "X", "least_direct_gap_eV": 2.28, "least_direct_gap_at": "X", "band_gap_with_spin_orbit_eV": 2.2, "least_direct_gap_with_spin_orbit_eV": 2.25}, "ground_state": {"method": "r²SCAN", "program": "dft", "energy_above_hull_meV_per_atom": 42, "band_gap_eV": 1.38, "band_gap_with_spin_orbit_eV": 1.34, "magnetic_order": "none"}, "notes_on_the_results": {"notes": ["The remaining notes are on the crystal's structure and ground state.", "The crystal lies 42 meV per atom above another structure of this formula, one from our own calculations in space group P-3m1."]}, "run_times": {"this_property": ["HSE06 single point with band energies, 2 runs (9 atoms): 7 s (3×3×3 k-mesh, bands at 1 k-point) and 12 s (5×5×5 k-mesh, bands at 3 k-points) on 16 vCPUs.", "HSE06+SOC single point with band energies (9 atoms, 3×3×3 k-mesh, bands at 1 k-point): 38 s on 16 vCPUs (Intel Xeon).", "Together these used 15 vCPU-minutes."]}}